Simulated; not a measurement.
{"formula": "CaMgSnO4", "space_group": "Imma", "property": "Mössbauer parameters", "of": {"nucleus": "119Sn"}, "method": {"name": "r²SCAN", "program": "dft", "known_error": "In our tests its isomer shifts missed 27 measured ones by 0.12 mm/s on average, and its splittings were typically a quarter off, and too large for tin(II)."}, "notes": ["The parameters are for atoms at rest. Velocities are for the γ ray of 23.87 keV. The splitting has the sign of eQVzz, for the excited level's tabulated quadrupole moment Q of −132 mb (Stone, IAEA, INDC(NDS)-0833, 2021).", "The isomer shift is against CaSnO₃ or SnO₂, from the density at the nucleus by a straight line that is fitted to the measured shifts of 27 sites. How well it ranks similar crystals hasn't been tested.", "Spin–orbit coupling is left out, which can move the gradients at and beside Sn. In our tests it moved some heavy elements' by next to nothing, and Bi's in Bi₂Se₃ by over half.", "The remaining notes are on the crystal's structure and ground state.", "The gap in r²SCAN is typically 20 to 30% too narrow, by our tests."], "values": {"sites": {"Sn": {"isomer_shift_mm_per_s": 0.22, "quadrupole_splitting_mm_per_s": 1.11, "Vzz_1e21_V_per_m2": -12.5, "asymmetry": 0.64, "Vzz_axis": "at 13° to its shortest bond (to O)"}}}, "structure": {"cell": {"a": 6.365, "b": 6.393, "c": 9.001}, "sites": [["Ca", "4e", 0, 0.25, 0.6356], ["Mg", "4c", 0.25, 0.25, 0.25], ["Sn", "4a", 0, 0, 0], ["O", "8h", 0, 0.0309, 0.2253], ["O", "8i", 0.2171, 0.25, 0.0088]], "relaxed_in": "r²SCAN", "starting_structure": "a calculated one from the Alexandria database"}, "ground_state": {"method": "r²SCAN", "program": "dft", "energy_above_hull_meV_per_atom": 68, "magnetic_order": "none"}, "notes_on_the_results": {"notes": ["By Löwdin's projections, Sn's valence shell holds 0.85 s and 1.53 p electrons, of which the p orbital along the axis of Vzz holds 0.53 electrons, and the two across it 0.50 each on average. These counts move charge from anions to cations, so they compare only between sites with like neighbours, and to about 0.03 electron. In our tests an imbalance of under 0.2 electron followed the gradient poorly. In a few test crystals an s electron was worth about +3.6 mm/s of shift, and a p electron −0.4."]}, "run_times": {"this_property": ["r²SCAN single point with electric field gradients (14 atoms, 192 k-points): 10 s on 4 vCPUs (AMD EPYC).", "r²SCAN single point (14 atoms, 192 k-points): 17 s on 4 vCPUs (AMD EPYC).", "Together these used 1.8 vCPU-minutes."]}}